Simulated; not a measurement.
{"series": "the step X–F + H₂O → X–OH + HF (X is the site's own atom), at the dangling bonds in a stack of HfO₂/SiO₂ on Si₀.₇₅Ge₀.₂₅(001)", "what_changes": "the site", "about": "These values are gathered from the members' own records, and the series may have further members that aren't given here. A pair of members is compared in the methods that have both. The methods disagree on it if two put it in opposite orders, each by more than any stated margin, and it's otherwise too close to tell if one is within that margin. Signs are counted likewise. A percentage is null where the mean size is within the margin. Agreement between methods doesn't show that they're right.", "quantities": [{"quantity": "the barrier from the start, in eV", "methods_and_checks": ["Plane-wave PAW DFT, with waves that fade out about a cutoff of 510 eV and end at 561, the one k-point (¼, ¼, ¼) and 0.01 eV of Gaussian smearing. A learned potential proposed each route, and r²SCAN and HSE06 each relaxed its ends and its elastic band, unless a member's note says otherwise. The other hybrids are single points on HSE06's path, and the other functionals on r²SCAN's. Each member has its own lowest route, so the partner atoms can differ, as well as what the series changes. A route has a start and an end. Each is this route's own local minimum, with the reactants or the products side by side, and their lowest form can lie well under it. A site alone was relaxed once from the clean stack's structure, with no search for lower forms. Against 10 measured activation energies of H₂'s reaction with dangling bonds and of the H's loss, with zero-point terms, HSE06 was 0.35 eV off on average (16% of their size). That missed our marks, but beat predicting no change between like cases. The others' mean misses were: HISS 0.36 eV (17%), r²SCAN 0.39 eV (18%). At the Si and Ge of a channel, its barriers counted from H₂ in the gas were on average 0.33 eV too low (21%), and its energies to free an H atom 0.48 eV too high (18%). Some of the measured barriers count from H₂ dissolved in the oxide, which could move that first error by 0.1 eV (6%) either way. Those are all in Si, SiGe, SiC or SiO₂, and no other material's, passivant's or step's energy was checked."], "members": [{"member": "a dangling bond on Si, backed by one Ge, one O and one Si, at H102, 0.6 Å into the Si₀.₇₅Ge₀.₂₅ from interface 1, the upper (001) face of Si₀.₇₅Ge₀.₂₅ under SiO₂", "note": "In HSE06 the molecule starts bonded to Hf140, 1.47 eV under the separated parts, so the barrier from the start includes freeing it from there. In HSE06 the path passes a well of at least 0.43 eV, so it is more than one step, and only one of its tops was climbed. In r²SCAN the path passes a well of at least 0.45 eV, so it is more than one step, and only one of its tops was climbed.", "HSE06": 3.26, "HISS": 3.43, "r²SCAN": 3.2, "r²SCAN+rVV10": 3.17, "RPBE": 3.19}, {"member": "a dangling bond on Si, backed by two Ge and one O, at H114, 0.4 Å into the Si₀.₇₅Ge₀.₂₅ from interface 4, the lower (001) face of Si₀.₇₅Ge₀.₂₅ under SiO₂", "note": "In HSE06 the molecule starts bonded to Hf266, 1.31 eV under the separated parts, so the barrier from the start includes freeing it from there.", "HSE06": 2.49, "HISS": 2.63, "r²SCAN": 2.5, "r²SCAN+rVV10": 2.51, "RPBE": 2.4}, {"member": "a dangling bond on Si, backed by two Ge and one Si, at H116, 0.6 Å into the Si₀.₇₅Ge₀.₂₅ from interface 4, the lower (001) face of Si₀.₇₅Ge₀.₂₅ under SiO₂", "HSE06": 1.64, "HISS": 1.75, "r²SCAN": 1.6, "r²SCAN+rVV10": 1.59, "RPBE": 1.45}], "agreement": {"margin": 0.05, "all methods": {"on_each_member's_sign": {"agree": 3, "disagree": 0}, "on_each_pair's_order": {"agree": 3, "disagree": 0}}, "HISS against HSE06": {"on_each_member's_sign": {"agree": 3, "disagree": 0}, "on_each_pair's_order": {"agree": 3, "disagree": 0}, "mean_difference": 0.14, "mean_absolute_difference_as_percent_of_the_mean_size": 5.7, "mean_absolute_difference_in_changes_between_members_as_percent_of_their_mean_size": 3.7}, "r²SCAN against HSE06": {"on_each_member's_sign": {"agree": 3, "disagree": 0}, "on_each_pair's_order": {"agree": 3, "disagree": 0}, "mean_difference": -0.03, "mean_absolute_difference_as_percent_of_the_mean_size": 1.5, "mean_absolute_difference_in_changes_between_members_as_percent_of_their_mean_size": 4.3}, "r²SCAN+rVV10 against HSE06": {"on_each_member's_sign": {"agree": 3, "disagree": 0}, "on_each_pair's_order": {"agree": 3, "disagree": 0}, "mean_difference": -0.04, "mean_absolute_difference_as_percent_of_the_mean_size": 2.2, "mean_absolute_difference_in_changes_between_members_as_percent_of_their_mean_size": 6.8}, "RPBE against HSE06": {"on_each_member's_sign": {"agree": 3, "disagree": 0}, "on_each_pair's_order": {"agree": 3, "disagree": 0}, "mean_difference": -0.117, "mean_absolute_difference_as_percent_of_the_mean_size": 4.7, "mean_absolute_difference_in_changes_between_members_as_percent_of_their_mean_size": 7.4}}}, {"quantity": "the reverse barrier, in eV", "methods_and_checks": ["Plane-wave PAW DFT, with waves that fade out about a cutoff of 510 eV and end at 561, the one k-point (¼, ¼, ¼) and 0.01 eV of Gaussian smearing. A learned potential proposed each route, and r²SCAN and HSE06 each relaxed its ends and its elastic band, unless a member's note says otherwise. The other hybrids are single points on HSE06's path, and the other functionals on r²SCAN's. Each member has its own lowest route, so the partner atoms can differ, as well as what the series changes. A route has a start and an end. Each is this route's own local minimum, with the reactants or the products side by side, and their lowest form can lie well under it. A site alone was relaxed once from the clean stack's structure, with no search for lower forms. Against 10 measured activation energies of H₂'s reaction with dangling bonds and of the H's loss, with zero-point terms, HSE06 was 0.35 eV off on average (16% of their size). That missed our marks, but beat predicting no change between like cases. The others' mean misses were: HISS 0.36 eV (17%), r²SCAN 0.39 eV (18%). At the Si and Ge of a channel, its barriers counted from H₂ in the gas were on average 0.33 eV too low (21%), and its energies to free an H atom 0.48 eV too high (18%). Some of the measured barriers count from H₂ dissolved in the oxide, which could move that first error by 0.1 eV (6%) either way. Those are all in Si, SiGe, SiC or SiO₂, and no other material's, passivant's or step's energy was checked."], "members": [{"member": "a dangling bond on Si, backed by one Ge, one O and one Si, at H102, 0.6 Å into the Si₀.₇₅Ge₀.₂₅ from interface 1, the upper (001) face of Si₀.₇₅Ge₀.₂₅ under SiO₂", "note": "In HSE06 the molecule starts bonded to Hf140, 1.47 eV under the separated parts, so the barrier from the start includes freeing it from there. In HSE06 the path passes a well of at least 0.43 eV, so it is more than one step, and only one of its tops was climbed. In r²SCAN the path passes a well of at least 0.45 eV, so it is more than one step, and only one of its tops was climbed.", "HSE06": 1.37, "HISS": 1.46, "r²SCAN": 1.33, "r²SCAN+rVV10": 1.31, "RPBE": 1.38}, {"member": "a dangling bond on Si, backed by two Ge and one O, at H114, 0.4 Å into the Si₀.₇₅Ge₀.₂₅ from interface 4, the lower (001) face of Si₀.₇₅Ge₀.₂₅ under SiO₂", "note": "In HSE06 the molecule starts bonded to Hf266, 1.31 eV under the separated parts, so the barrier from the start includes freeing it from there.", "HSE06": 0.42, "HISS": 0.42, "r²SCAN": 0.41, "r²SCAN+rVV10": 0.41, "RPBE": 0.43}, {"member": "a dangling bond on Si, backed by two Ge and one Si, at H116, 0.6 Å into the Si₀.₇₅Ge₀.₂₅ from interface 4, the lower (001) face of Si₀.₇₅Ge₀.₂₅ under SiO₂", "HSE06": 1.34, "HISS": 1.42, "r²SCAN": 1.33, "r²SCAN+rVV10": 1.33, "RPBE": 1.24}], "agreement": {"margin": 0.05, "all methods": {"on_each_member's_sign": {"agree": 3, "disagree": 0}, "on_each_pair's_order": {"agree": 2, "disagree": 0, "too_close_to_tell": 1}}, "HISS against HSE06": {"on_each_member's_sign": {"agree": 3, "disagree": 0}, "on_each_pair's_order": {"agree": 2, "disagree": 0, "too_close_to_tell": 1}, "mean_difference": 0.0567, "mean_absolute_difference_as_percent_of_the_mean_size": 5.4, "mean_absolute_difference_in_changes_between_members_as_percent_of_their_mean_size": 9.5}, "r²SCAN against HSE06": {"on_each_member's_sign": {"agree": 3, "disagree": 0}, "on_each_pair's_order": {"agree": 2, "disagree": 0, "too_close_to_tell": 1}, "mean_difference": -0.02, "mean_absolute_difference_as_percent_of_the_mean_size": 1.9, "mean_absolute_difference_in_changes_between_members_as_percent_of_their_mean_size": 3.2}, "r²SCAN+rVV10 against HSE06": {"on_each_member's_sign": {"agree": 3, "disagree": 0}, "on_each_pair's_order": {"agree": 2, "disagree": 0, "too_close_to_tell": 1}, "mean_difference": -0.0267, "mean_absolute_difference_as_percent_of_the_mean_size": 2.6, "mean_absolute_difference_in_changes_between_members_as_percent_of_their_mean_size": 5.3}, "RPBE against HSE06": {"on_each_member's_sign": {"agree": 3, "disagree": 0}, "on_each_pair's_order": {"agree": 2, "disagree": 0, "too_close_to_tell": 1}, "mean_difference": -0.0267, "mean_absolute_difference_as_percent_of_the_mean_size": 3.8, "mean_absolute_difference_in_changes_between_members_as_percent_of_their_mean_size": 11.6}}}, {"quantity": "the reaction energy, in eV", "methods_and_checks": ["Plane-wave PAW DFT, with waves that fade out about a cutoff of 510 eV and end at 561, the one k-point (¼, ¼, ¼) and 0.01 eV of Gaussian smearing. A learned potential proposed each route, and r²SCAN and HSE06 each relaxed its ends and its elastic band, unless a member's note says otherwise. The other hybrids are single points on HSE06's path, and the other functionals on r²SCAN's. Each member has its own lowest route, so the partner atoms can differ, as well as what the series changes. A route has a start and an end. Each is this route's own local minimum, with the reactants or the products side by side, and their lowest form can lie well under it. A site alone was relaxed once from the clean stack's structure, with no search for lower forms. Against 10 measured activation energies of H₂'s reaction with dangling bonds and of the H's loss, with zero-point terms, HSE06 was 0.35 eV off on average (16% of their size). That missed our marks, but beat predicting no change between like cases. The others' mean misses were: HISS 0.36 eV (17%), r²SCAN 0.39 eV (18%). At the Si and Ge of a channel, its barriers counted from H₂ in the gas were on average 0.33 eV too low (21%), and its energies to free an H atom 0.48 eV too high (18%). Some of the measured barriers count from H₂ dissolved in the oxide, which could move that first error by 0.1 eV (6%) either way. Those are all in Si, SiGe, SiC or SiO₂, and no other material's, passivant's or step's energy was checked."], "members": [{"member": "a dangling bond on Si, backed by one Ge, one O and one Si, at H102, 0.6 Å into the Si₀.₇₅Ge₀.₂₅ from interface 1, the upper (001) face of Si₀.₇₅Ge₀.₂₅ under SiO₂", "note": "In HSE06 the molecule starts bonded to Hf140, 1.47 eV under the separated parts, so the barrier from the start includes freeing it from there. In HSE06 the path passes a well of at least 0.43 eV, so it is more than one step, and only one of its tops was climbed. In r²SCAN the path passes a well of at least 0.45 eV, so it is more than one step, and only one of its tops was climbed.", "HSE06": 1.88, "HISS": 1.96, "r²SCAN": 1.87, "r²SCAN+rVV10": 1.86, "RPBE": 1.81}, {"member": "a dangling bond on Si, backed by two Ge and one O, at H114, 0.4 Å into the Si₀.₇₅Ge₀.₂₅ from interface 4, the lower (001) face of Si₀.₇₅Ge₀.₂₅ under SiO₂", "note": "In HSE06 the molecule starts bonded to Hf266, 1.31 eV under the separated parts, so the barrier from the start includes freeing it from there.", "HSE06": 2.06, "HISS": 2.21, "r²SCAN": 2.09, "r²SCAN+rVV10": 2.09, "RPBE": 1.97}, {"member": "a dangling bond on Si, backed by two Ge and one Si, at H116, 0.6 Å into the Si₀.₇₅Ge₀.₂₅ from interface 4, the lower (001) face of Si₀.₇₅Ge₀.₂₅ under SiO₂", "HSE06": 0.29, "HISS": 0.33, "r²SCAN": 0.27, "r²SCAN+rVV10": 0.26, "RPBE": 0.21}], "agreement": {"margin": 0.05, "all methods": {"on_each_member's_sign": {"agree": 3, "disagree": 0}, "on_each_pair's_order": {"agree": 3, "disagree": 0}}, "HISS against HSE06": {"on_each_member's_sign": {"agree": 3, "disagree": 0}, "on_each_pair's_order": {"agree": 3, "disagree": 0}, "mean_difference": 0.09, "mean_absolute_difference_as_percent_of_the_mean_size": 6.4, "mean_absolute_difference_in_changes_between_members_as_percent_of_their_mean_size": 6.2}, "r²SCAN against HSE06": {"on_each_member's_sign": {"agree": 3, "disagree": 0}, "on_each_pair's_order": {"agree": 3, "disagree": 0}, "mean_difference": 0.0, "mean_absolute_difference_as_percent_of_the_mean_size": 1.4, "mean_absolute_difference_in_changes_between_members_as_percent_of_their_mean_size": 2.8}, "r²SCAN+rVV10 against HSE06": {"on_each_member's_sign": {"agree": 3, "disagree": 0}, "on_each_pair's_order": {"agree": 3, "disagree": 0}, "mean_difference": -0.00667, "mean_absolute_difference_as_percent_of_the_mean_size": 1.9, "mean_absolute_difference_in_changes_between_members_as_percent_of_their_mean_size": 3.4}, "RPBE against HSE06": {"on_each_member's_sign": {"agree": 3, "disagree": 0}, "on_each_pair's_order": {"agree": 3, "disagree": 0}, "mean_difference": -0.08, "mean_absolute_difference_as_percent_of_the_mean_size": 5.7, "mean_absolute_difference_in_changes_between_members_as_percent_of_their_mean_size": 1.1}}}, {"quantity": "the top's height over the separated reactants, with the site neutral, any molecule in the gas and any carrier at the band edge of Si₀.₇₅Ge₀.₂₅, in eV", "methods_and_checks": ["Plane-wave PAW DFT, with waves that fade out about a cutoff of 510 eV and end at 561, the one k-point (¼, ¼, ¼) and 0.01 eV of Gaussian smearing. A learned potential proposed each route, and r²SCAN and HSE06 each relaxed its ends and its elastic band, unless a member's note says otherwise. The other hybrids are single points on HSE06's path, and the other functionals on r²SCAN's. Each member has its own lowest route, so the partner atoms can differ, as well as what the series changes. A route has a start and an end. Each is this route's own local minimum, with the reactants or the products side by side, and their lowest form can lie well under it. A site alone was relaxed once from the clean stack's structure, with no search for lower forms. Against 10 measured activation energies of H₂'s reaction with dangling bonds and of the H's loss, with zero-point terms, HSE06 was 0.35 eV off on average (16% of their size). That missed our marks, but beat predicting no change between like cases. The others' mean misses were: HISS 0.36 eV (17%), r²SCAN 0.39 eV (18%). At the Si and Ge of a channel, its barriers counted from H₂ in the gas were on average 0.33 eV too low (21%), and its energies to free an H atom 0.48 eV too high (18%). Some of the measured barriers count from H₂ dissolved in the oxide, which could move that first error by 0.1 eV (6%) either way. Those are all in Si, SiGe, SiC or SiO₂, and no other material's, passivant's or step's energy was checked."], "members": [{"member": "a dangling bond on Si, backed by one Ge, one O and one Si, at H102, 0.6 Å into the Si₀.₇₅Ge₀.₂₅ from interface 1, the upper (001) face of Si₀.₇₅Ge₀.₂₅ under SiO₂", "note": "In HSE06 the molecule starts bonded to Hf140, 1.47 eV under the separated parts, so the barrier from the start includes freeing it from there. In HSE06 the path passes a well of at least 0.43 eV, so it is more than one step, and only one of its tops was climbed. In r²SCAN the path passes a well of at least 0.45 eV, so it is more than one step, and only one of its tops was climbed.", "HSE06": 1.79, "HISS": 1.83, "r²SCAN": 1.56, "r²SCAN+rVV10": 1.32, "RPBE": 2.21}, {"member": "a dangling bond on Si, backed by two Ge and one O, at H114, 0.4 Å into the Si₀.₇₅Ge₀.₂₅ from interface 4, the lower (001) face of Si₀.₇₅Ge₀.₂₅ under SiO₂", "note": "In HSE06 the molecule starts bonded to Hf266, 1.31 eV under the separated parts, so the barrier from the start includes freeing it from there.", "HSE06": 1.18, "HISS": 1.18, "r²SCAN": 0.99, "r²SCAN+rVV10": 0.78, "RPBE": 1.63}, {"member": "a dangling bond on Si, backed by two Ge and one Si, at H116, 0.6 Å into the Si₀.₇₅Ge₀.₂₅ from interface 4, the lower (001) face of Si₀.₇₅Ge₀.₂₅ under SiO₂", "HSE06": 2.09, "HISS": 2.11, "r²SCAN": 1.83, "r²SCAN+rVV10": 1.6, "RPBE": 2.51}], "agreement": {"margin": 0.05, "all methods": {"on_each_member's_sign": {"agree": 3, "disagree": 0}, "on_each_pair's_order": {"agree": 3, "disagree": 0}}, "HISS against HSE06": {"on_each_member's_sign": {"agree": 3, "disagree": 0}, "on_each_pair's_order": {"agree": 3, "disagree": 0}, "mean_difference": 0.02, "mean_absolute_difference_as_percent_of_the_mean_size": 1.2, "mean_absolute_difference_in_changes_between_members_as_percent_of_their_mean_size": 4.4}, "r²SCAN against HSE06": {"on_each_member's_sign": {"agree": 3, "disagree": 0}, "on_each_pair's_order": {"agree": 3, "disagree": 0}, "mean_difference": -0.227, "mean_absolute_difference_as_percent_of_the_mean_size": 13.4, "mean_absolute_difference_in_changes_between_members_as_percent_of_their_mean_size": 7.7}, "r²SCAN+rVV10 against HSE06": {"on_each_member's_sign": {"agree": 3, "disagree": 0}, "on_each_pair's_order": {"agree": 3, "disagree": 0}, "mean_difference": -0.453, "mean_absolute_difference_as_percent_of_the_mean_size": 26.9, "mean_absolute_difference_in_changes_between_members_as_percent_of_their_mean_size": 9.9}, "RPBE against HSE06": {"on_each_member's_sign": {"agree": 3, "disagree": 0}, "on_each_pair's_order": {"agree": 3, "disagree": 0}, "mean_difference": 0.43, "mean_absolute_difference_as_percent_of_the_mean_size": 25.5, "mean_absolute_difference_in_changes_between_members_as_percent_of_their_mean_size": 3.3}}}]}